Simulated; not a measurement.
{"step": "NHNH* → NHN* + H*", "face": "TiN(100)", "about": "Part of a network of reactions for the thermal atomic layer deposition of TiN on itself. The slab was cut from the crystal at rev-vdW-DF2's lattice (a = 4.230 Å), and is 6.4 Å thick, with its lowest 50% of atoms held and N and Ti outermost. In rev-vdW-DF2 it had the lowest surface energy of 6 endings with the film's own formula, of 6 low-index faces that aren't polar, each in its smallest cell. In rev-vdW-DF2's tests of this slab with Cl, CO and an adatom, a finer k-mesh than the energies' moved an energy of adsorption by up to 0.03 eV (1.4%), a wider cell (where the site was the same) by 0.010 eV (0.5%), and more held layers by 0.12 eV (6.2%), where the percentages are of those energies' mean size. Its low work function can bring the program's warning of density in the vacuum, but 7.5 Å more vacuum moved the energies of NH₃, NH₂ and Br by under 0.001 eV (0.1% of their binding). Vibrations are taken on a rigid slab, so by the reduced mass the stretch of a bond to one of its N, other than H's, can be a quarter or more too low.", "method": "Plane-wave PAW DFT in our DFT code. rev-vdW-DF2 made the structures and vibrations, from starts that learned potentials proposed, and r²SCAN+rVV10, optB88-vdW and RPBE are single points on those structures. optB88-vdW is close kin to rev-vdW-DF2, so their agreement shows little, and RPBE has no dispersion, so it binds large fragments too weakly. A star marks what is adsorbed. Each fragment is alone in its cell on a clean face, where a film that grows is crowded and rough. Energies are electronic, with no zero-point energy unless they say so. The slab is Ti48N48, with its lowest 48 atoms held, in a cell of 1.07 nm² by 22.5 Å, with a dipole correction. Its k-mesh is 2×2 shifted for structures and 3×3 for energies, which are extrapolated from a Gaussian smearing of 0.2 eV. Each energy had a search for lower electronic states. rev-vdW-DF2's also tested for a magnet, and the other methods have spin only where it found one. Wavenumbers are with the slab held still, so by the reduced mass the stretch of a bond to one of its atoms is too low, by up to about half where that atom is much the lighter. Reactants and products are each at their lowest found, and apart, from runs that aren't among those timed here. Free molecules and solids were relaxed in rev-vdW-DF2 too, in cells and meshes of their own, and each method has one cutoff for them and the slab. Atoms count as bonded within 1.22 times the sum of their covalent radii plus 0.1 Å, and hollows of different stacking aren't told apart.", "search": "The learned potential PET-MAD began 18 scans and 40 guesses with the bonds half made, and refined the lowest, which it also tried at 24 other places. Another learned potential climbed from 32 copies of the lowest tops. DFT tried 4 of the lowest paths, and a lower one may exist. Moves between sites and conformers are taken to be faster than the step. One calculator jumped between all these structures, which is the likely cause of any warning on its trajectory's energy.", "known_errors": ["Against 15 barriers of small molecules on Ru, Rh, Ir and NiAl, derived from measurements (three are those of functionals that match molecular beams, one of them RPBE), the mean absolute error was 0.41 eV (46% of the mean size) in rev-vdW-DF2, 0.50 (55%) in r²SCAN+rVV10, 0.35 (39%) in optB88-vdW and 0.16 (18%) in RPBE. On average rev-vdW-DF2 put the 7 from the gas 0.56 eV (77%) too low, the 5 splittings on the surface 0.29 eV (31%) too low and the 3 recombinations 0.28 eV (22%) too high. In rev-vdW-DF2, 29 differences between them of over 0.2 eV (0.87 on average) were 58% off, and 86% had the right sign. So rev-vdW-DF2 missed our pass mark (0.2 eV and 25%, with differences under 50% off and 85% right in sign). RPBE met it. Trends between faces are barely tested. No measured case had a halogen, a precursor or a large ligand, or was on Mo or a silicide.", "A random 162 steps were searched again on PET-MAD alone, about three times as hard and from another seed. In rev-vdW-DF2 its top was over 0.1 eV lower (about 14% of a typical barrier) in 24, and that much higher in 11. Only 10 of the lower ones were converged saddles that lead to the products, and those were at most 0.5 eV lower.", "As a test of the program alone, VASP made r²SCAN+rVV10 single points on the same structures for 1099 steps of smaller fragments without spin. Its barriers differed from our DFT code's by a mean 0.004 eV (0.6% of their mean size), and by at most 0.03."], "outcome": "The top is a saddle that was converged on DFT's forces, with a negative curvature along its mode. DFT relaxations from its two sides gave the structures before and after it. Those could stop at 0.05 eV/Å, so either may be a shelf and no true minimum.", "top_above_the_reactants_eV": {"rev-vdW-DF2": 1.52, "r²SCAN+rVV10": 1.52, "optB88-vdW": 1.57, "RPBE": 1.58, "range": "0.06 eV, 4% of their mean size (0.05 eV without RPBE)"}, "top_above_the_free_molecule_eV": {"rev-vdW-DF2": -0.52, "r²SCAN+rVV10": -0.79, "optB88-vdW": -0.54, "RPBE": 0.26, "range": "1.05 eV, 199% of their mean size (0.27 eV without RPBE)", "signs": "differ, but only by RPBE's"}, "reaction_energy_eV": {"rev-vdW-DF2": 0.93, "r²SCAN+rVV10": 0.83, "optB88-vdW": 0.84, "RPBE": 0.88, "range": "0.10 eV, 11% of their mean size (0.10 eV without RPBE)", "signs": "agree"}, "rates": {"about": "By transition-state theory, at kT/h over the highest in free energy of the top and the two sides, with no tunnelling, diffusion or count of equivalent paths. Where two fragments meet, a constant is per site, and is to be multiplied by both coverages. The adsorbate's atoms vibrate harmonically on a rigid slab, with imaginary modes and those under 50 cm⁻¹ raised to that, which understates the entropy of what is loosely bound.", "°C": [200, 300, 400], "forward": {"rev-vdW-DF2_zero_point_change_to_the_top_eV": -0.14, "rev-vdW-DF2_prefactor_over_the_top_at_300_°C_per_s": "5.3e+12", "log10_rate_constant_per_s": {"rev-vdW-DF2": [-1.9, 0.7, 2.5], "r²SCAN+rVV10": [-1.9, 0.6, 2.5], "optB88-vdW": [-2.5, 0.2, 2.1], "RPBE": [-2.6, 0.1, 2.0], "range": [0.7, 0.6, 0.5], "range_without_RPBE": [0.6, 0.5, 0.4]}}, "backward": {"rev-vdW-DF2_zero_point_change_to_the_top_eV": 0.02, "rev-vdW-DF2_prefactor_over_the_top_at_300_°C_per_s": "4.4e+12", "log10_rate_constant_per_s": {"rev-vdW-DF2": [6.2, 7.3, 8.1], "r²SCAN+rVV10": [5.1, 6.4, 7.4], "optB88-vdW": [4.6, 6.1, 7.0], "RPBE": [5.0, 6.3, 7.3], "range": [1.6, 1.2, 1.1], "range_without_RPBE": [1.6, 1.2, 1.1]}}, "from_the_gas": {"about": "Of an ideal gas that is trapped at every collision, and then either leaves or takes this step, on 15 sites a nm².", "collisions_per_site_and_s_at_10_Pa": [15000.0, 13000.0, 12000.0], "log10_chance_per_collision": {"rev-vdW-DF2": [0.0, 0.0, -0.2], "r²SCAN+rVV10": [0.0, 0.0, 0.0], "optB88-vdW": [0.0, 0.0, -0.1], "RPBE": [-6.4, -6.0, -5.6], "range": [6.4, 6.0, 5.6], "range_without_RPBE": [0.0, 0.0, 0.2]}}}, "in_rev-vdW-DF2": {"apart": {"NHNH*": "N to 1 Ti (×2)", "H*": "H to 1 Ti", "NHN*": "N to 1 Ti (×2)"}, "along_the_path": {"before": {"eV_against_the_top_on_the_structures_mesh": -1.52, "parting_N3–H4_Å": 1.03, "bonded": "N to 1 Ti (×2)"}, "top": {"eV_against_the_top_on_the_structures_mesh": 0.0, "parting_N3–H4_Å": 1.36, "bonded": "N to 1 Ti (×2); H to 1 N and 1 Ti"}, "after": {"eV_against_the_top_on_the_structures_mesh": -0.23, "parting_N3–H4_Å": 1.95, "bonded": "N to 1 Ti (×2); H to 1 N"}}, "at_the_top": {"bonds_to_the_slab_Å": {"N1–Ti(s)": [2.06], "N3–Ti(s)": [1.95], "H4–N(s)": [1.29], "H4–Ti(s)": [1.87]}, "own_bonds_Å": {"N1–H2": 1.03, "N1–N3": 1.35}, "bader_charge_e": -0.73, "bader_charges_e": {"N1": -0.71, "H2": 0.34, "N3": -0.7, "H4": 0.34}, "work_function_eV": {"clean": 3.17, "with_it": 3.49}, "d_band_centre_of_the_bonded_atoms_when_clean_eV": 0.79, "largest_move_of_a_slab_atom_Å": 0.3, "wavenumbers_cm-1": "1313i 209 275 400 413 440 503 1031 1174 1267 1518 3309", "structure_Å": "N1 0.00 0.00 1.97; H2 -0.18 -0.27 2.94; N3 0.86 1.03 1.86; H4 1.69 0.31 1.07; Ti(s) -0.41 -0.66 0.07; Ti(s) 1.25 1.87 0.14; N(s) 1.78 -0.30 -0.07"}}, "notes": ["No barrier was sought between the gas and its adsorbed state."], "run_times": ["a search for a fragment's poses with the learned potential PET-MAD (100 atoms): 154 s on 16 vCPUs (Intel Xeon).", "a search for a step's saddles with the learned potential PET-MAD (100 atoms): 1,103 s on 16 vCPUs (Intel Xeon).", "rev-vdW-DF2 search for a saddle and its ends in our DFT code, with the learned potential PET-MAD choosing the steps, 2 runs (100 atoms): 335 to 593 s each on 16 vCPUs (AMD EPYC).", "rev-vdW-DF2 relaxation of a slab in our DFT code (96 atoms): 72 s on 16 vCPUs (Intel Xeon).", "rev-vdW-DF2 single point on a slab in our DFT code, with a search for lower electronic states, 3 runs (96 to 100 atoms): 50 to 397 s each on 16 vCPUs (AMD EPYC, Intel Xeon).", "r²SCAN+rVV10 single point on a slab in our DFT code, with a search for lower electronic states, 2 runs (96 to 100 atoms): 131 to 151 s each on 16 vCPUs (AMD EPYC).", "optB88-vdW single point on a slab in our DFT code, with a search for lower electronic states, 2 runs (96 to 100 atoms): 66 to 105 s each on 16 vCPUs (AMD EPYC, Intel Xeon).", "RPBE single point on a slab in our DFT code, with a search for lower electronic states, 2 runs (96 to 100 atoms): 43 to 47 s each on 16 vCPUs (AMD EPYC, Intel Xeon).", "searches for saddles and their ends with a learned potential, and not DFT (100 atoms): 42 s on one shared H100.", "rev-vdW-DF2 force constants of an adsorbate by finite differences in our DFT code (100 atoms): 259 s on 16 vCPUs (AMD EPYC)."]}